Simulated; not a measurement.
{"property": "energy of a planar fault", "host": "ZnTe", "host_structure": "zinc-blende", "fault": "inclusion of four hexagonally stacked layers on (1 1 1)", "series": ["The inclusion of four hexagonally stacked layers on (1 1 1) in zinc-blende crystals", "Planar faults in zinc-blende ZnTe"], "definition": "The energy is the excess over the perfect crystal, for each unit of the fault's area. The energy is the whole inclusion's, with both its faces.", "method": "r²SCAN, with plane waves and PAW, in a periodic cell of 32 atoms with no vacuum, and one fault in its 57 Å. The stacking defines the structure, so none was searched for. The atoms and the cell relaxed along the normal, keeping the threefold symmetry. The plane waves faded out smoothly about a cutoff of 360 eV, with Gaussian smearing of 0.01 eV, and energies are taken to zero width. It was relaxed on 6×6×1 k-points, and its energy is on 11×11×1. The DFT code's search for lower electronic states ran on each final structure, and included magnetic ones. HSE06, PBEsol and LDA repeated it as single points on r²SCAN's structures, at 300, 300 and 300 eV. The structures were scaled by 0.992 for PBEsol and 0.981 for LDA, which brings the pure host to that functional's own volume. HSE06 took the coarser mesh, and its energies add r²SCAN's change from that to the finer one. TASK gave band edges alone. There is no spin–orbit coupling, and no vibration or temperature. Neighbours are listed out to 3.23 Å, or to 1.22 times the nearest one's distance if that is more.", "known_errors": "Against measured intrinsic, I2 and single Shockley faults in 20 semiconductors, the median error was 10% (6 mJ/m²) in r²SCAN, 11% in HSE06, 18% in PBEsol and 29% in LDA. r²SCAN missed by a factor of 1.7 to 4.6 in ZnO, where it was low, and in GaN, InN, BeO, ZnS and ZnSe, where it was high. Other stackings' energies weren't checked. Cells half as long again moved 14 faults' energies by 1.2 mJ/m² (0.5%) on average, and at most by 9 (2.5%).", "fault_energy_mJ_per_m2": {"r2SCAN": 46.1, "HSE06": 36.5, "PBEsol": 44.8, "LDA": 49.9}, "agreement": "The methods agree on the sign. They span 13.4, or 30% of their mean size.", "band_edges": {"about": "These are one-electron levels of the repeated cell, with no exciton. Each shift is from the perfect crystal's edge, aligned by the atoms' potentials midway between faults, and a narrowing over the gap means that the bands overlap. r²SCAN looked for the edges at the crystal's valleys and along lines of the plane's zone, and the other functionals took its best k-points, which are in the cell's first two reciprocal vectors. A share is a level's within 8 Å of a fault's middle, where 31% of the atoms lie. A level that the fault binds weakly or repels depends on the faults' spacing, and on the field that their steps of potential leave between them. A shift away from the gap comes from the repetition, and a lone fault has none. Against 12 measured falls of an exciton's energy at stacking faults, HSE06's narrowing had a median error of 23% (0.03 eV). It was within 15% for six of seven faults in 4H-SiC and 78% too large for the (4,1) fault, and 31 to 52% too small in GaN, ZnO and GaAs. Other boundaries' levels weren't checked. Cells half as long again moved five narrowings by 0.02 eV (14%) on average, and more than doubled 3C-SiC's, which is polar.", "HSE06": {"perfect_gap_eV": 2.238, "narrowing_eV": 0.005, "last_filled_level": {"shift_eV": 0.018, "share_near_a_fault": 0.63, "k_in_the_plane": [0.0, 0.0]}, "first_empty_level": {"shift_eV": 0.013, "share_near_a_fault": 0.25, "k_in_the_plane": [0.0, 0.0]}}, "r2SCAN": {"perfect_gap_eV": 1.797, "narrowing_eV": 0.003, "last_filled_level": {"shift_eV": 0.017, "share_near_a_fault": 0.59, "k_in_the_plane": [0.0, 0.0]}, "first_empty_level": {"shift_eV": 0.014, "share_near_a_fault": 0.25, "k_in_the_plane": [0.0, 0.0]}}, "TASK": {"perfect_gap_eV": 2.664, "narrowing_eV": 0.0, "last_filled_level": {"shift_eV": 0.014, "share_near_a_fault": 0.56, "k_in_the_plane": [0.0, 0.0]}, "first_empty_level": {"shift_eV": 0.014, "share_near_a_fault": 0.23, "k_in_the_plane": [0.0, 0.0]}}, "agreement_on_the_narrowing": "Every method is within 0.01 of zero."}, "rise_in_an_electron's_potential_energy_across_the_fault_towards_the_cation_face_eV": {"r2SCAN": -0.036, "HSE06": -0.028, "PBEsol": -0.044, "LDA": -0.057}, "at_the_fault_r2SCAN": {"energy_for_each_cell_of_the_plane_meV": 46.6, "area_of_that_cell_ang2": 16.19, "on_the_coarser_mesh_mJ_per_m2": 45.8, "expansion_along_the_normal_ang": 0.069, "before_relaxing_mJ_per_m2": 47.6, "layers_by_cubic_or_hexagonal_stacking": "cccccchhhhcccccc", "nearest_inequivalent_atoms": [{"element": "Te", "height_ang": -3.99, "stacking": "hexagonal", "neighbours_ang": "3 Zn at 2.651, 1 Zn at 2.656", "bader_charge_e": -0.61}, {"element": "Zn", "height_ang": -3.1, "stacking": "hexagonal", "neighbours_ang": "4 Te at 2.652", "bader_charge_e": 0.61}, {"element": "Te", "height_ang": -0.45, "stacking": "hexagonal", "neighbours_ang": "4 Zn at 2.652", "bader_charge_e": -0.61}, {"element": "Zn", "height_ang": 0.45, "stacking": "hexagonal", "neighbours_ang": "4 Te at 2.652", "bader_charge_e": 0.61}, {"element": "Te", "height_ang": 3.1, "stacking": "hexagonal", "neighbours_ang": "4 Zn at 2.652", "bader_charge_e": -0.61}, {"element": "Zn", "height_ang": 3.99, "stacking": "hexagonal", "neighbours_ang": "4 Te at 2.652", "bader_charge_e": 0.61}]}, "perfect_crystal_r2SCAN": {"space_group": "F-43m (216)", "unstrained_cell_to_which_the_indices_refer": {"a_ang": 6.114, "b_ang": 6.114, "c_ang": 6.114, "alpha": 90.0, "beta": 90.0, "gamma": 90.0}, "bulk_modulus_at_fixed_shape_and_sites_GPa": 50, "unstrained_gap_eV": 1.8, "atoms": [{"element": "Te", "neighbours_ang": "4 Zn at 2.648", "bader_charge_e": -0.61}, {"element": "Zn", "neighbours_ang": "4 Te at 2.648", "bader_charge_e": 0.61}]}, "structure_r2SCAN": {"space_group": "P3m1 (156)", "cell_ang": [[4.323, 0.0, 0.0], [2.162, 3.744, 0.0], [0.0, 0.0, 56.55]], "atoms_ang": ["Zn 0.000 0.000 -0.034", "Te 0.000 0.000 2.613", "Zn 4.323 2.496 3.496", "Te 4.323 2.496 6.143", "Zn 2.162 1.248 7.026", "Te 2.162 1.248 9.673", "Zn 0.000 0.000 10.556", "Te 0.000 0.000 13.203", "Zn 4.323 2.496 14.086", "Te 4.323 2.496 16.733", "Zn 2.162 1.248 17.616", "Te 2.162 1.248 20.263", "Zn 0.000 0.000 21.151", "Te 0.000 0.000 23.807", "Zn 2.162 1.248 24.700", "Te 2.162 1.248 27.354", "Zn 0.000 0.000 28.247", "Te 0.000 0.000 30.901", "Zn 2.162 1.248 31.794", "Te 2.162 1.248 34.449", "Zn 0.000 0.000 35.336", "Te 0.000 0.000 37.982", "Zn 4.323 2.496 38.865", "Te 4.323 2.496 41.512", "Zn 2.162 1.248 42.395", "Te 2.162 1.248 45.042", "Zn 0.000 0.000 45.925", "Te 0.000 0.000 48.572", "Zn 4.323 2.496 49.455", "Te 4.323 2.496 52.102", "Zn 2.162 1.248 52.986", "Te 2.162 1.248 55.633"]}, "run_times": ["r²SCAN relaxation of the perfect crystal, in the DFT code (2 atoms): 9 s on 8 vCPUs (AMD EPYC).", "r²SCAN relaxation of a fault, with single points of it and of the perfect crystal, in the DFT code (32 atoms): 280 s on 16 vCPUs (Intel Xeon 6975P-C).", "HSE06 single points on r²SCAN's structures, in the DFT code (32 atoms): 749 s on 16 vCPUs (Intel Xeon 6975P-C).", "PBEsol search for the perfect crystal's volume, in the DFT code (2 atoms): 5 s on 8 vCPUs (AMD EPYC).", "PBEsol single points on r²SCAN's structures, in the DFT code (32 atoms): 49 s on 16 vCPUs (AMD EPYC).", "LDA search for the perfect crystal's volume, in the DFT code (2 atoms): 3 s on 8 vCPUs (AMD EPYC).", "LDA single points on r²SCAN's structures, in the DFT code (32 atoms): 142 s on 16 vCPUs (Intel Xeon).", "TASK single points on r²SCAN's structures, in the DFT code (32 atoms): 469 s on 16 vCPUs (Intel Xeon)."]}